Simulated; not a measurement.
{"series": "Core levels after a step on hydroxylated α-Al₂O₃(0001), with 15.3 bridging OH per nm²: TiL₄ binds at O–H and loses L as HL", "what_changes": "the ligand L", "about": "These values are gathered from the members' own records, and the series may have further members that aren't given here. A pair of members is compared in the methods that have both. The methods disagree on it if two put it in opposite orders, each by more than any stated margin, and it's otherwise too close to tell if one is within that margin. Signs are counted likewise. A percentage is null where the mean size is within the margin. Agreement between methods doesn't show that they're right.", "quantities": [{"quantity": "Ti 2p3/2 binding energy from the clean face's vacuum level, in eV", "methods_and_checks": ["Plane-wave PAW DFT in VASP 6.6.1, as the difference of total energies with and without a core hole, corrected on a surface for the hole's periodic images. Each functional takes the same structure, which r²SCAN+rVV10 in our DFT code relaxed, mostly from a learned potential's proposal. Each element's binding energies are tied to one measured line, so the functionals' agreement on their size shows little, and it's their changes between members that test them. The runs have a frozen core, and on our test molecules r²SCAN's 2p shifts of Al, Si, P and S were on average 6 to 7% larger than all-electron PySCF's, by up to 0.6 eV, and some metals' were off by as large a share or more. A small shift whose initial- and final-state parts nearly cancel can be off by a larger one. A member with unlike atoms of an element gives the sort that its note names. Unless the quantity names an element, that atom can be of another element from one member to the next, as the one that binds comes first. Outside metals each face has its own zero, its vacuum level, so a change of binding energy between faces includes that of their potentials, and spectra wouldn't show it as it stands. Members can differ in their site and coverage, and their own records have the known errors."], "members": [{"member": "Cl", "note": "2p3/2 of Ti in Cl3Ti, bonded to 3 Cl, and to 3 O of the surface; its own record has a doubt; its sort is unchecked against measurements. Its energy was slow to settle, probably as electrons drifted into a level that the hole pulls down, so every functional's value may include some or all of that transfer. Its values, but for PBEsol's, are from a second start, which stops sooner, with less transfer of electrons, and where a transfer is real the first may be the better.", "r²SCAN": 462.0, "HSE06": 462.19, "PBEsol": 461.54}, {"member": "OiPr", "note": "2p3/2 of Ti in C9H21O3Ti, bonded to 3 O, and to 3 O of the surface; its sort is unchecked against measurements", "r²SCAN": 461.33, "HSE06": 461.58, "PBEsol": 460.94}], "agreement": {"margin": 0.1, "all methods": {"on_each_member's_sign": {"agree": 2, "disagree": 0}, "on_each_pair's_order": {"agree": 1, "disagree": 0}}, "HSE06 against r²SCAN": {"on_each_member's_sign": {"agree": 2, "disagree": 0}, "on_each_pair's_order": {"agree": 1, "disagree": 0}, "mean_difference": 0.22, "mean_absolute_difference_as_percent_of_the_mean_size": 0.0, "mean_absolute_difference_in_changes_between_members_as_percent_of_their_mean_size": 9.0}, "PBEsol against r²SCAN": {"on_each_member's_sign": {"agree": 2, "disagree": 0}, "on_each_pair's_order": {"agree": 1, "disagree": 0}, "mean_difference": -0.425, "mean_absolute_difference_as_percent_of_the_mean_size": 0.1, "mean_absolute_difference_in_changes_between_members_as_percent_of_their_mean_size": 10.4}}}, {"quantity": "shift from the substrate's own line, of a surface atom that the species has changed, in eV", "methods_and_checks": ["Plane-wave PAW DFT in VASP 6.6.1, as the difference of total energies with and without a core hole, corrected on a surface for the hole's periodic images. Each functional takes the same structure, which r²SCAN+rVV10 in our DFT code relaxed, mostly from a learned potential's proposal. Each element's binding energies are tied to one measured line, so the functionals' agreement on their size shows little, and it's their changes between members that test them. The runs have a frozen core, and on our test molecules r²SCAN's 2p shifts of Al, Si, P and S were on average 6 to 7% larger than all-electron PySCF's, by up to 0.6 eV, and some metals' were off by as large a share or more. A small shift whose initial- and final-state parts nearly cancel can be off by a larger one. A member with unlike atoms of an element gives the sort that its note names. Unless the quantity names an element, that atom can be of another element from one member to the next, as the one that binds comes first. Outside metals each face has its own zero, its vacuum level, so a change of binding energy between faces includes that of their potentials, and spectra wouldn't show it as it stands. Members can differ in their site and coverage, and their own records have the known errors."], "members": [{"member": "Cl", "note": "1s of surface O bonded to 2 Al, and to Ti of the species; its sort is unchecked against measurements", "r²SCAN": 0.0, "HSE06": 0.05, "PBEsol": 0.0}, {"member": "OiPr", "note": "1s of surface O bonded to 2 Al, and to Ti of the species; its sort is unchecked against measurements", "r²SCAN": -0.69, "HSE06": -0.64, "PBEsol": -0.66}], "agreement": {"margin": 0.1, "all methods": {"on_each_member's_sign": {"agree": 1, "disagree": 0, "too_close_to_tell": 1}, "on_each_pair's_order": {"agree": 1, "disagree": 0}}, "HSE06 against r²SCAN": {"on_each_member's_sign": {"agree": 1, "disagree": 0, "too_close_to_tell": 1}, "on_each_pair's_order": {"agree": 1, "disagree": 0}, "mean_difference": 0.05, "mean_absolute_difference_as_percent_of_the_mean_size": 14.5, "mean_absolute_difference_in_changes_between_members_as_percent_of_their_mean_size": 0.0}, "PBEsol against r²SCAN": {"on_each_member's_sign": {"agree": 1, "disagree": 0, "too_close_to_tell": 1}, "on_each_pair's_order": {"agree": 1, "disagree": 0}, "mean_difference": 0.015, "mean_absolute_difference_as_percent_of_the_mean_size": 4.3, "mean_absolute_difference_in_changes_between_members_as_percent_of_their_mean_size": 4.3}}}]}